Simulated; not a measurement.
{"formula": "Rb3La2AcSe6", "space_group": "C2/m", "property": "Bader charges", "method": {"name": "r²SCAN+rVV10, with Bader's analysis of the density", "program": "our DFT code", "known_error": "In our tests on over 100 crystals, our DFT code's and VASP's mean charges of an element differed by 0.01 e in the median, and by about 0.3 e at most, in perchlorates, where our DFT code's match a calculation with all the electrons."}, "notes": ["A Bader charge is not an oxidation state: in a salt it's usually smaller, and in an alloy it also counts how the atoms share the space.", "Our own script averages the atoms' charges, and gives any maximum of the density on a bond between two like atoms of a non-metal or metalloid to those atoms.", "The values leave out spin–orbit coupling.", "The remaining notes are on the crystal's structure and ground state.", "The gap in r²SCAN+rVV10 is typically 20 to 30% too narrow, by our tests.", "With spin–orbit coupling a gap in r²SCAN+rVV10 is usually too narrow, so it needn't be nearer the real one than the gap without."], "values": {"mean_charges_e": {"Rb": 0.79, "La": 1.86, "Ac": 2.0, "Se": -1.35}, "mean_basin_volumes_Å3": {"Rb": 29.4, "La": 22.6, "Ac": 26.1, "Se": 42.2}}, "structure": {"cell": {"a": 7.771, "b": 13.461, "c": 8.305, "beta": 108.19}, "sites": [["Rb", "2a", 0, 0, 0], ["Rb", "4g", 0, 0.3343, 0], ["La", "4h", 0, 0.1667, 0.5], ["Ac", "2d", 0, 0.5, 0.5], ["Se", "4i", 0.2284, 0, 0.7068], ["Se", "8j", 0.2393, 0.3297, 0.7069]], "relaxed_in": "r²SCAN+rVV10", "starting_structure": "a calculated one from the Alexandria database"}, "ground_state": {"method": "r²SCAN+rVV10", "program": "our DFT code", "energy_above_hull_meV_per_atom": 2, "magnetic_order": "none"}, "run_times": {"this_property": ["Our DFT code, r²SCAN+rVV10 single point with Bader charges (12 atoms, 100 k-points): 13 s on 16 vCPUs (AMD EPYC)."]}}